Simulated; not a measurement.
{"formula": "MgMoO4·H2O", "space_group": "P-1", "property": "point defect", "of": {"defect": "F on O's site", "site": ["O", "2i", 0.1425, 0.6342, 0.8303]}, "method": {"name": "r²SCAN supercell at one k-point, searched from several starting structures in PBEsol, corrected for its size, and set against HSE06's band edges", "program": "VASP 6.6.1, with our DFT code for the band edges and the permittivity, and pydefect 0.10.1 for the correction"}, "notes": ["Only the nearest neighbours are listed, so longer bonds may be left out. In such a compound of Mo, HSE06's gap may be too wide as well as too narrow, and the levels' depths err with it. The edges' error also passes into the formation energies of charged states, and of those with a shallow or localised carrier.", "The remaining notes are on the crystal's structure and ground state.", "In a wide-gap oxide of Ti, V, Nb, Ta, Mo or W, the gap in r²SCAN is typically 0 to 15% below the measured edge of absorption, by our tests."], "structure": {"cell": {"a": 5.656, "b": 5.832, "c": 6.889, "alpha": 100.8, "beta": 95.12, "gamma": 106.34}, "sites": [["Mg", "2i", 0.1405, 0.2092, 0.1937], ["Mo", "2i", 0.2449, 0.3787, 0.7489], ["O", "2i", 0.1202, 0.1386, 0.8758], ["O", "2i", 0.1428, 0.2687, 0.4944], ["O", "2i", 0.1425, 0.6342, 0.8303], ["O", "2i", 0.4085, 0.0295, 0.2173], ["O", "2i", 0.4243, 0.5292, 0.2066], ["H", "2i", 0.3691, 0.8525, 0.1895], ["H", "2i", 0.424, 0.9057, 0.8126]], "relaxed_in": "r²SCAN", "starting_structure": "a measured one from the Crystallography Open Database"}, "values": {"host_band_gap_eV": 5.69, "stable_charges": [1, 0], "transition_levels": [{"charges": "+1/0", "above_valence_band_eV": 4.0, "below_conduction_band_eV": 1.7}], "formation_energy_with_fermi_level_at_valence_band_top_eV": {"+1": -2.04, "0": 1.96, "-1": 7.69}, "formation_energy_with_fermi_level_in_mid_gap_eV": 0.81, "growth_for_these_energies": {"favours_the_defect": "most", "chemical_potentials_from_elements_at_0_K_eV": {"F": -3.26, "O": -1.72}, "in_equilibrium_with": ["H₂ gas at 1000 K and 1 bar", "solid H₂O from the Materials Project", "solid MgF₂ from the Materials Project", "solid Mo₄O₁₁ from OQMD"]}, "unpaired_electrons": {"+1": 0, "0": 1}, "capture_of_a_carrier": {"charge_before": 0, "captures": "hole", "zero_phonon_line_eV": 4.0, "relaxation_energy_eV": 1.39, "mean_phonon_energy_meV": 81, "huang_rhys_factor": 17.1, "classical_barrier_to_nonradiative_capture_eV": 1.21, "emission_peak_if_radiative_eV": 2.6, "emission_width_at_300_K_eV": 0.83}}, "ground_state": {"method": "r²SCAN", "program": "our DFT code", "energy_above_hull_meV_per_atom": 0, "magnetic_order": "none"}, "notes_on_the_results": {"notes": ["Charges from +1 to −1 were calculated, in a supercell of 90 atoms whose images lie 9.8 Å apart. There, at one mean-value k-point, away from Γ, VASP relaxed 13 defect structures with PBEsol, and then, with r²SCAN, the best at each charge that the defect held. A relaxation stops, often at its first step in the second functional, once it is predicted to gain under 4 meV more in the first or 8 meV in the second, and that gain is counted. One that runs out of steps may have up to 50 meV left. The size correction (after Kumagai and Oba) uses a static permittivity of 5.4 to 7.4 by axis. Of three sites it is on the one that is lowest at a charge of +1, by 0.07 and 0.07 eV in PBEsol. Its other charges were started only there, and on another site its levels may differ. Of the five sites that O has, only three were calculated.", "Aligned by the mean electrostatic potential, HSE06's valence-band top lies 0.74 eV below r²SCAN's, and its conduction-band bottom 0.38 eV above r²SCAN's, whose gap is 4.57 eV with the supercell's settings. Unless it is said below, a deep level stays put while those edges move, so its depth changes by that edge's shift.", "No negative state was found to be stable in the gap (though the crossing (0/−1) lies only 0.04 eV inside the conduction band).", "At a charge of +1, it has 1 Mo at 1.89 Å and 1 Mg at 2.11 Å, where O had 1 Mo at 1.76 Å, 1 H at 1.94 Å and 1 Mg at 2.06 Å (of which 1 H is now 2.51 Å away), and one H atom has moved 0.8 Å off its site. At a charge of 0, with one unpaired electron and 85% of the atoms' spin on one Mo, it has 1 Mo at 1.97 Å and 1 Mg at 1.99 Å, where O had 1 Mo at 1.76 Å, 1 H at 1.94 Å and 1 Mg at 2.06 Å (of which 1 H is now 2.64 Å away), and lies 0.4 Å off the site, and one H atom has moved 0.7 Å off its site.", "At a charge of −1 it or the atoms near it can rearrange, but the best such structure that was found misses being stable by 0.04 eV where it comes nearest: it has 2 H at 1.57 to 1.65 Å and 1 Mg at 1.91 Å, where O had 1 Mo at 1.76 Å, 1 H at 1.94 Å and 1 Mg at 2.06 Å (of which 1 Mo is now 2.85 Å away), and lies 0.5 Å off the site, and 2 H atoms have moved 0.9 Å off their sites.", "At a charge of 0 the defect can capture a hole from the valence-band top, which frees 4.00 eV. The atoms then move, by 2.9 amu^½ Å in mass-weighted distance, and give 1.39 eV to phonons, so the emission peaks at 2.60 eV. Of that relaxation, 0.36 eV is the correction for the cell's size, mostly for the ions' polarisation beyond it. The motion and its forces are only those within the cell. By the forces that set off that motion, the phonons' mean energy is 81 meV, and so the Huang–Rhys factor is 17. That makes the band 0.79 eV wide at half its height in the cold, and 0.83 eV at 300 K. The two states' parabolas cross 1.2 eV up, which is the classical barrier to capture without light. Any error in HSE06's gap passes into these energies. Stiff modes rule the phonons' mean energy, so the Huang–Rhys factor is a lower bound. The hole is taken from its band's edge, though by this method it first traps itself in this crystal, by 0.91 eV, which would lower the zero-phonon line by as much. In our tests in GaN, this method's emission peaks were 0.15 to 0.9 eV too low.", "F₂, H₂ and O₂ are taken as no richer than at 1000 K and 1 bar, and all else is at 0 K. With the Fermi level less than 2.04 eV above the valence-band top its energy is below zero, so it would form until it had pushed the Fermi level back."], "on_the_method": {"known_error": "Twenty donors' levels were 0.15 eV from measured ones on average, but the seven deeper than 0.1 eV were 0.4 off and the worst 1.4; formation energies were 0.5 eV off for Schottky and Frenkel pairs, nearly all in halides, and a like calculation of neutral oxygen vacancies was 0.8 eV off."}}, "run_times": {"this_property": ["Our DFT code, r²SCAN single point (18 atoms, 48 k-points): 9 s on 4 vCPUs (AMD EPYC).", "Our DFT code, HSE06 single point with band energies (18 atoms, 30 k-points, bands at 4 k-points): 66 s on 16 vCPUs (AMD EPYC).", "Our DFT code, r²SCAN single point with band energies (18 atoms, 100 k-points, bands at 4 k-points): 9 s on 16 vCPUs (AMD EPYC).", "Our DFT code, r²SCAN DFPT Γ-point phonons, permittivity and Born charges with their ground state (18 atoms, 48 k-points, further k-points of its own for the field's response): 34 s on 16 vCPUs (AMD EPYC).", "pydefect, finite-size charge corrections, 14 runs: 2 to 3 s each on 4 vCPUs (AMD EPYC), summing to 31 s.", "Its runs, timed or not, include those on the perfect crystal, and any on an element, but not those behind its hull of competing phases."]}}